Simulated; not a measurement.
{"formula": "CsIn3Br8", "space_group": "P-3m1", "property": "relaxed structure and formation energy", "method": {"name": "r²SCAN+rVV10", "program": "dft"}, "notes": ["A learned potential took the relaxation's first steps, and DFT finished it. No distortion of lower symmetry was looked for, except any that an order of spins or orbitals brings, so the crystal may be unstable against one.", "The hull is built from a list of measured and predicted phases of these elements, in the same method. Most of those were relaxed by a learned potential and then loosely by DFT, which in a few left the potential's cell as it was.", "A label such as In1 counts that element's sites, in the structure's order.", "The formation energy is relative to bcc Cs, fcc In and solid Br₂.", "Our list of phases has no other structure of this formula, so none was compared.", "The gap of a halide in r²SCAN+rVV10 is typically 25 to 35% too narrow, by our tests."], "values": {"formation_energy_eV_per_atom": -1.063, "energy_above_hull_meV_per_atom": 106, "cohesive_energy_eV_per_atom": 2.78, "band_gap_eV": 2.24, "gap_is_direct": false, "least_direct_gap_eV": 2.54, "density_g_per_cm3": 3.29, "volume_Å3_per_atom": 47.0, "magnetic_order": "none", "dimensions_of_bonding": 3, "is_polar": false, "nearest_neighbours_Å": {"In–Br": 2.5, "Cs–Br": 3.65}, "neighbours": {"Cs": "6 Br at 3.65 Å", "In1": "6 Br at 3.20 Å", "In2": "4 Br (1 at 2.50 and 3 at 2.53 Å) [InBr₄ tetrahedron]", "Br1": "1 In at 2.50 Å", "Br2": "2 In at 2.53 and 3.20 Å (155° apart) and 1 Cs at 3.65 Å"}, "lowest_mixture_of_other_formulas": [{"formula": "InBr3", "space_group": "C2/m", "share_of_atoms": 0.389, "formation_energy_eV_per_atom": -1.007, "structure_is_from": "the Materials Project"}, {"formula": "Cs3In2Br9", "space_group": "P6_3/mmc", "share_of_atoms": 0.389, "formation_energy_eV_per_atom": -1.537, "structure_is_from": "Alexandria"}, {"formula": "In7Br9", "space_group": "Pa-3", "share_of_atoms": 0.222, "formation_energy_eV_per_atom": -0.812, "structure_is_from": "the Materials Project"}], "energy_above_that_mixture_meV_per_atom": 106}, "structure": {"cell": {"a": 7.894, "c": 10.451}, "sites": [["Cs", "1a", 0, 0, 0], ["In", "1b", 0, 0, 0.5], ["In", "2d", "1/3", "2/3", 0.1897], ["Br", "2d", "1/3", "2/3", 0.9504], ["Br", "6i", 0.1613, 0.8387, 0.2781]], "relaxed_in": "r²SCAN+rVV10", "before_relaxation": {"source": "a calculated one from the Alexandria database", "space_group": "P-3m1", "cell": {"a": 8.143, "c": 10.752}, "sites": [["Cs", "1a", 0, 0, 0], ["In", "1b", 0, 0, 0.5], ["In", "2d", "1/3", "2/3", 0.2027], ["Br", "2d", "1/3", "2/3", 0.968], ["Br", "6i", 0.1626, 0.8374, 0.2837]]}}, "notes_on_the_results": {"notes": ["Through its 6 Br, In1 shares corners with 6 In (In–Br–In 155°). Through its 4 Br, In2 shares corners with 3 In (In–Br–In 155°). That count leaves out Cs.", "The relaxed crystal is itself among the listed phases, one from Alexandria.", "No moments survive from a start with parallel spins.", "The band gap is indirect, from K to A. The least direct gap lies at A."], "on_the_method": {"known_error": "On compounds with a large volume per atom in our tests, it missed measured formation enthalpies by 0.06 eV per atom and volumes by 1.7% on average. Its competing phases and elements may have used any of our builds. Put on one zero, their energies agreed within 0.13 meV per atom in nine of ten, but about one magnetic run in fifty ended in another state."}}, "run_times": {"relaxation_and_ground_state": ["The learned potential PET-MAD, first guess at the structure, which DFT may not use (12 atoms): 10 s on 4 vCPUs (AMD EPYC).", "r²SCAN+rVV10 single point (12 atoms, 18 k-points, spin-polarised): 24 s on 4 vCPUs (Intel Xeon).", "r²SCAN+rVV10 relaxation (12 atoms, 18 k-points, 7 steps): 41 s on 4 vCPUs (Intel Xeon).", "r²SCAN+rVV10 relaxation (12 atoms, 100 k-points, 2 steps): 16 s on 16 vCPUs (Intel Xeon).", "r²SCAN+rVV10 single point with band energies (12 atoms, 18 k-points, bands at 30 k-points): 12 s on 16 vCPUs (Intel Xeon).", "r²SCAN+rVV10 single point with band energies (12 atoms, 18 k-points, bands at 8 k-points): 17 s on 4 vCPUs (Intel Xeon).", "Together these used 14 vCPU-minutes."]}}